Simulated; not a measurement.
{"formula": "FePt3Ga", "space_group": "C2/c", "property": "magnetocrystalline anisotropy and orbital moments", "method": {"name": "r²SCAN with spin–orbit coupling, in the projected form, by second variation, summed by tetrahedra", "program": "dft", "known_error": "On 20 ferromagnetic metals in our tests, given their measured structures and orders, it had the measured easy direction for 16 and the anisotropy constant within a factor of two for 10, but another order can reverse its sign. r²SCAN has no unique form for spins that can tilt. On 60 random magnets with small cells, in the DFT code but with smearing, older PAW data and coarser k-meshes, the spin–orbit part in its multicollinear form, which we trust less, differed from the projected form's by a median of 21%, and had the other sign for 6. In the projected form, second variation came within 10% of self-consistent runs for 56 of the 58 of those that had both."}, "notes": ["The anisotropy field is 2K/M, the magnetic hardness is √(K/μ₀M²), and the bound on the energy product is for a coercivity as large as that field.", "With so heavy an element, second variation can be a third off a self-consistent result.", "The anisotropy is for 0 K, and includes the dipolar energy. We haven't tested the orbital moments against measurements.", "An element's sites are numbered as they come in the structure.", "The remaining notes are on the crystal's structure and ground state.", "r²SCAN puts the magnetic metals Cr, Fe and Co too low in energy beside many of their compounds, so one that has been made can seem unstable, most of all where that element is among its competing phases.", "r²SCAN can give a metal moments that are too large, or that the real one lacks, and can choose the wrong order."], "structure": {"cell": {"a": 4.495, "b": 14.828, "c": 4.495, "beta": 102.98}, "sites": [["Fe", "4e", 0, 0.1465, 0.25], ["Pt", "4e", 0, 0.5615, 0.25], ["Pt", "4e", 0, 0.7508, 0.25], ["Pt", "4e", 0, 0.9414, 0.25], ["Ga", "4e", 0, 0.3518, 0.25]], "relaxed_in": "r²SCAN", "starting_structure": "a calculated one from the Alexandria database"}, "values": {"anisotropy_constant_MJ_per_m3": 3.87, "anisotropy_energy_meV_per_magnetic_atom": 1.8, "easy_axis": "b", "hard_axis": "[−0.71 0 1]", "direction_is_clear_of_the_k_point_error": true, "anisotropy_field_T": 16, "magnetic_hardness_parameter": 3.56, "bound_on_the_energy_product_kJ_per_m3": 76, "spin_magnetisation_T": 0.62, "orbital_moments_μB": {"spins along b": {"Fe": 0.06, "Pt1": 0.05, "Pt2": 0.043, "Pt3": 0.04, "Ga": -0.002}, "spins along [1 0 0.80]": {"Fe": 0.064, "Pt1": 0.046, "Pt2": 0.043, "Pt3": 0.04, "Ga": -0.003}}}, "ground_state": {"method": "r²SCAN", "program": "dft", "energy_above_hull_meV_per_atom": 38, "magnetic_order": "ferromagnetic"}, "notes_on_the_results": {"notes": ["Spin–orbit coupling is added to the collinear state by second variation. In r²SCAN the spin moments within atomic spheres are Fe 3.38, Pt1 0.20, Pt2 0.22, Pt3 0.19 μB.", "The easiest direction is b. Spins along [1 0 0.80] cost 1.76 meV per magnetic atom more, and along [−0.71 0 1], the hardest, 3.34. The barrier between the first two is K = 3.87 MJ/m³, to within about 0.17 from the k-points and how they are summed.", "In meV per magnetic atom, the energy along [1 0 0.80] less that along b is made of +1.70 from spin–orbit coupling in second variation with smearing, +0.06 from removing the smearing and +0.00 from the dipolar fields between the atoms (without a sample's shape). Half the change in each element's spin–orbit energy is Fe +0.02, Pt +1.94, Ga −0.02. That splits what two elements cause together equally between them, and would add up to the first part if second order were exact.", "Orbital moments are means over a site's atoms, projected on orthogonalised (Löwdin) atomic orbitals, in second variation, and positive where parallel to the atom's spin.", "The dipolar part is summed over the spin density of the run without spin–orbit coupling. It leaves out each atom's field on itself, taking an atom to be all the points that lie nearest to it.", "In its projected form, r²SCAN sees the spin density only along the direction that is being tested, so a tilt of the spins away from that direction has no exchange field.", "The finest k-mesh has 2,560 points. The directions' energies are summed on it by tetrahedra, which have no smearing but converge more slowly with the k-mesh. The density, the spin and orbital moments and the elements' shares have a Gaussian smearing of 0.1 eV. The PAW data and the cutoff, of 627 eV, are the defaults of the DFT code."]}, "run_times": {"this_property": ["r²SCAN single point (10 atoms, 320 k-points, spin-polarised): 64 s on 8 vCPUs (Intel Xeon).", "NumPy and SciPy, dipolar sum over the spin density: 7 s on 8 vCPUs (Intel Xeon).", "r²SCAN single point with force-theorem magnetic anisotropy, continued from the converged state (10 atoms, 320 k-points, 2,560-point k-mesh for the non-self-consistent bands, spin-polarised): 13 min on 8 vCPUs (Intel Xeon).", "Together these used 1.9 vCPU-hours."]}}